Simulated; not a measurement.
{"material": "amorphous Zr₀.₇Ti₀.₃O₂ on GaP", "family": "amorphous insulators on silicon, germanium and other cubic channels", "design": {"channel": "GaP", "host": "Zr", "guest": "Ti", "share": 0.3, "nitrogen": 0}, "what": "one cell of amorphous Zr₀.₇Ti₀.₃O₂", "formula": "Ti10Zr23O66", "method": "Quenched from the melt with the learned potential PET-MAD, which also gave the vibrations, and relaxed with its cell in r²SCAN (our DFT code). The gap with vibrations is from one snapshot, so its difference from the gap at rest is noisy. A gap is at Γ. It passes over one filled level for every 20 anions, and up to as many empty ones that are spread over fewer than ten atoms. The optical permittivity is from r²SCAN in VASP.", "check_against_measurements": {"summary": "This method failed its check, against internal photoemission from one group on 12 channels and photoemission from seven groups on silicon. Between channels, a change in the insulator's conduction edge over the channel's valence edge was 0.68 eV off (root mean square), where 0.5 was allowed and predicting no change gives 0.70. A change of insulator was 0.69 eV off for electrons, against 0.64, and 0.87 for holes, against 0.92. Without silica, both were about twice as far off as predicting no change. Against internal photoemission, the conduction edges of insulators other than silica lay 0.5 eV too low on silicon, on average, and 0.5 eV too high on germanium. Barriers for holes were 0.7 eV too high on average, and Al₂O₃'s and HfO₂'s on silicon 0.9 to 2.3 eV too high. Nine of the alloy channels weren't compared, SiGe among them. The channel's gap, which the barrier for electrons subtracts, is unchecked, as are the density, the permittivity and the bonds.", "properties": {}}, "caveats": ["By our own rule, a cell is partly crystallised if its cations' strongest Bragg peak is over half a perfect crystal's. Glassy ones have 0.15 to 0.4 of it, and some lie between.", "The hybrid's gaps of these glasses can miss those of real films by about 2 eV either way. Silica's is 9.9 eV against a measured 8.9 (Afanas'ev and Stesmans, 2000)."], "quench_ps": 13.8, "partly_crystallised": false, "density_g_cm3": 4.804, "optical_permittivity_zz": 4.806, "gap_ev": {"r2scan": 3.47, "hse06": 4.739, "dielectric_dependent_pbe0": 5.089, "dielectric_dependent_pbe0_with_vibrations": 4.566}, "cations": {"Ti": {"anions_around": 5.8, "median_bond_angstrom": 1.944}, "Zr": {"anions_around": 6.652, "median_bond_angstrom": 2.143}}, "largest_force_left_ev_angstrom": 0.049, "structure_from_learned_potential": {"lattice_angstrom": [[10.885, 0.0, 0.0], [0.0, 10.885, 0.0], [0.0, 0.0, 10.885]], "sites_fractional": [["Ti", 0.6959, 0.3243, 0.6399], ["O", 0.8565, 0.858, 0.5249], ["O", 0.9719, 0.1092, 0.8488], ["O", 0.4946, 0.0559, 0.1948], ["Zr", 0.1246, 0.3446, 0.3275], ["Zr", 0.222, 0.5537, 0.5395], ["Zr", 0.843, 0.2178, 0.2656], ["Zr", 0.6874, 0.7568, 0.5456], ["O", 0.2491, 0.3156, 0.1892], ["O", 0.5509, 0.3539, 0.1328], ["O", 0.0091, 0.9406, 0.6858], ["Zr", 0.9794, 0.2973, 0.6015], ["O", 0.0452, 0.4936, 0.267], ["O", 0.5787, 0.2972, 0.5246], ["O", 0.0131, 0.6662, 0.0683], ["Zr", 0.3552, 0.9111, 0.1771], ["Zr", 0.2526, 0.1489, 0.6495], ["O", 0.2725, 0.3953, 0.4314], ["Ti", 0.629, 0.0221, 0.7298], ["O", 0.7236, 0.879, 0.7207], ["O", 0.2552, 0.9553, 0.5956], ["O", 0.099, 0.3413, 0.9499], ["O", 0.95, 0.3062, 0.3986], ["O", 0.3689, 0.246, 0.764], ["O", 0.7297, 0.621, 0.4153], ["Ti", 0.4282, 0.6058, 0.7101], ["O", 0.2431, 0.5664, 0.9966], ["O", 0.5083, 0.5022, 0.3448], ["Zr", 0.314, 0.8661, 0.7478], ["Ti", 0.3871, 0.1091, 0.8956], ["Ti", 0.0565, 0.9743, 0.8922], ["O", 0.5595, 0.677, 0.6445], ["O", 0.4273, 0.4829, 0.8568], ["O", 0.4019, 0.4868, 0.5877], ["Ti", 0.258, 0.0026, 0.4249], ["Ti", 0.4506, 0.3872, 0.4451], ["O", 0.952, 0.8, 0.8632], ["Zr", 0.8175, 0.1971, 0.8884], ["O", 0.376, 0.9879, 0.0061], ["O", 0.4276, 0.7507, 0.1391], ["Zr", 0.0582, 0.9899, 0.2004], ["O", 0.4676, 0.9965, 0.7759], ["O", 0.4579, 0.2517, 0.3337], ["O", 0.4235, 0.7339, 0.8436], ["O", 0.0544, 0.4667, 0.5201], ["Zr", 0.4114, 0.6386, 0.9981], ["Zr", 0.5706, 0.3793, 0.9373], ["O", 0.3157, 0.7141, 0.6317], ["O", 0.1805, 0.8208, 0.8647], ["O", 0.6025, 0.0213, 0.5639], ["O", 0.4015, 0.9307, 0.3703], ["O", 0.9445, 0.6748, 0.3818], ["Zr", 0.246, 0.3853, 0.8372], ["O", 0.239, 0.0648, 0.2555], ["O", 0.8053, 0.1739, 0.0834], ["Zr", 0.6639, 0.0487, 0.0919], ["Zr", 0.8131, 0.5292, 0.8026], ["O", 0.1445, 0.2983, 0.7019], ["O", 0.7113, 0.0362, 0.908], ["O", 0.7241, 0.886, 0.124], ["O", 0.9225, 0.056, 0.3219], ["O", 0.9642, 0.9403, 0.0331], ["O", 0.1813, 0.8382, 0.1774], ["O", 0.8673, 0.1525, 0.5711], ["O", 0.6673, 0.8433, 0.3797], ["O", 0.2179, 0.5438, 0.746], ["Zr", 0.5324, 0.0829, 0.4023], ["O", 0.8687, 0.3256, 0.7532], ["Ti", 0.8845, 0.826, 0.7068], ["Ti", 0.7973, 0.7645, 0.3085], ["O", 0.99, 0.5394, 0.8218], ["Zr", 0.8553, 0.7738, 0.0372], ["O", 0.9394, 0.8279, 0.2264], ["Zr", 0.1018, 0.6502, 0.906], ["O", 0.5672, 0.549, 0.0398], ["O", 0.8271, 0.6669, 0.6621], ["O", 0.1116, 0.153, 0.5155], ["Zr", 0.0816, 0.6877, 0.2573], ["O", 0.1063, 0.9273, 0.3962], ["O", 0.7705, 0.6521, 0.9246], ["Zr", 0.6375, 0.5141, 0.2153], ["O", 0.6388, 0.4399, 0.7442], ["O", 0.749, 0.3771, 0.9451], ["O", 0.3622, 0.1324, 0.4973], ["O", 0.7614, 0.6574, 0.1818], ["O", 0.2345, 0.0473, 0.8112], ["O", 0.0317, 0.2225, 0.1928], ["O", 0.3129, 0.2468, 0.9874], ["Ti", 0.1463, 0.2364, 0.0628], ["O", 0.7759, 0.4056, 0.2716], ["O", 0.2045, 0.6556, 0.3925], ["Zr", 0.8865, 0.5002, 0.4054], ["O", 0.6726, 0.19, 0.7498], ["O", 0.5317, 0.1861, 0.9788], ["Zr", 0.9663, 0.0097, 0.5059], ["O", 0.8155, 0.4178, 0.5584], ["O", 0.6858, 0.127, 0.2954], ["Zr", 0.4192, 0.23, 0.1557], ["O", 0.1367, 0.0691, 0.0299]]}, "structure_after_r2scan": {"lattice_angstrom": [[10.99, 0.143, -0.204], [0.143, 10.452, -0.102], [-0.204, -0.102, 10.938]], "sites_fractional": [["Ti", 0.7032, 0.3117, 0.6365], ["O", 0.8417, 0.8793, 0.5106], ["O", 0.9674, 0.0923, 0.837], ["O", 0.493, 0.0483, 0.1971], ["Zr", 0.1189, 0.3393, 0.3443], ["Zr", 0.2284, 0.5539, 0.5496], ["Zr", 0.8384, 0.2288, 0.262], ["Zr", 0.6777, 0.7988, 0.5342], ["O", 0.2417, 0.323, 0.1986], ["O", 0.5334, 0.3694, 0.1416], ["O", 0.0267, 0.919, 0.6571], ["Zr", 0.9796, 0.3086, 0.609], ["O", 0.0354, 0.4931, 0.2748], ["O", 0.5888, 0.2664, 0.5204], ["O", 0.011, 0.658, 0.0619], ["Zr", 0.3539, 0.9019, 0.1801], ["Zr", 0.2543, 0.1491, 0.6502], ["O", 0.274, 0.3928, 0.4388], ["Ti", 0.6261, 0.0088, 0.7467], ["O", 0.7372, 0.8793, 0.7194], ["O", 0.2603, 0.9519, 0.596], ["O", 0.0977, 0.3563, 0.9548], ["O", 0.939, 0.3154, 0.4029], ["O", 0.3689, 0.2416, 0.7722], ["O", 0.7128, 0.6516, 0.3948], ["Ti", 0.4676, 0.599, 0.7065], ["O", 0.2495, 0.5578, 0.9866], ["O", 0.5097, 0.4969, 0.3649], ["Zr", 0.3151, 0.8574, 0.7504], ["Ti", 0.3799, 0.102, 0.9028], ["Ti", 0.0656, 0.9698, 0.9009], ["O", 0.5913, 0.671, 0.6405], ["O", 0.4331, 0.4816, 0.8578], ["O", 0.4083, 0.4708, 0.6015], ["Ti", 0.2679, 0.9995, 0.4253], ["Ti", 0.4527, 0.3756, 0.4532], ["O", 0.9598, 0.8013, 0.8548], ["Zr", 0.8169, 0.1877, 0.8891], ["O", 0.3754, 0.9694, 0.006], ["O", 0.4354, 0.7322, 0.153], ["Zr", 0.0588, 0.995, 0.2015], ["O", 0.4639, 0.9905, 0.7831], ["O", 0.4543, 0.2411, 0.3377], ["O", 0.4433, 0.7335, 0.8397], ["O", 0.056, 0.4698, 0.5227], ["Zr", 0.4129, 0.6408, 0.992], ["Zr", 0.5734, 0.3795, 0.9494], ["O", 0.3389, 0.7029, 0.6325], ["O", 0.1874, 0.8111, 0.8686], ["O", 0.5882, 0.9824, 0.5703], ["O", 0.4043, 0.9176, 0.3713], ["O", 0.937, 0.6894, 0.3829], ["Zr", 0.2499, 0.3894, 0.8452], ["O", 0.244, 0.0643, 0.2577], ["O", 0.803, 0.1714, 0.0823], ["Zr", 0.6575, 0.0529, 0.0982], ["Zr", 0.8022, 0.5397, 0.7722], ["O", 0.1411, 0.2952, 0.7141], ["O", 0.7051, 0.0233, 0.9134], ["O", 0.7333, 0.8877, 0.1311], ["O", 0.917, 0.0586, 0.3174], ["O", 0.9665, 0.9404, 0.0329], ["O", 0.1825, 0.8307, 0.1763], ["O", 0.8671, 0.1601, 0.5695], ["O", 0.6545, 0.8867, 0.3611], ["O", 0.2022, 0.5455, 0.7473], ["Zr", 0.5472, 0.0672, 0.3999], ["O", 0.8603, 0.3216, 0.7546], ["Ti", 0.8981, 0.8243, 0.6932], ["Ti", 0.7901, 0.7891, 0.2927], ["O", 0.9763, 0.5369, 0.8061], ["Zr", 0.8574, 0.7711, 0.0287], ["O", 0.9425, 0.8309, 0.2211], ["Zr", 0.0948, 0.6404, 0.8991], ["O", 0.5758, 0.5582, 0.0382], ["O", 0.8414, 0.6718, 0.632], ["O", 0.1101, 0.1702, 0.5104], ["Zr", 0.0769, 0.6869, 0.2638], ["O", 0.1095, 0.9323, 0.3906], ["O", 0.7654, 0.664, 0.9019], ["Zr", 0.6254, 0.5388, 0.2274], ["O", 0.6328, 0.4332, 0.7369], ["O", 0.7464, 0.3668, 0.9459], ["O", 0.3618, 0.1317, 0.5009], ["O", 0.7654, 0.6617, 0.1749], ["O", 0.2328, 0.0445, 0.8133], ["O", 0.0298, 0.2212, 0.1982], ["O", 0.3048, 0.2447, 0.994], ["Ti", 0.142, 0.2495, 0.0698], ["O", 0.7633, 0.4206, 0.2767], ["O", 0.1976, 0.6584, 0.4044], ["Zr", 0.8782, 0.5162, 0.4129], ["O", 0.6766, 0.1751, 0.7475], ["O", 0.5263, 0.1829, 0.9899], ["Zr", 0.97, 0.0144, 0.4968], ["O", 0.8091, 0.4316, 0.5672], ["O", 0.6833, 0.1385, 0.2864], ["Zr", 0.4131, 0.235, 0.1626], ["O", 0.1367, 0.0729, 0.0328]]}, "run_times": ["r²SCAN and HSE06 on the channel's crystal in our DFT code (8 atoms): 15 s on 16 vCPUs (AMD EPYC).", "melt, quench and vibrations of the glass with PET-MAD, 6 runs (99 atoms): 1,515 to 1,631 s each on 4 vCPUs (AMD EPYC).", "r²SCAN relaxation of the glass in our DFT code, 6 runs (99 atoms): 95 to 451 s each on 16 vCPUs (AMD EPYC, Intel Xeon).", "levels of the glass in our DFT code, once with HSE06 and twice with dielectric-dependent PBE0, 6 runs (99 atoms): 178 to 382 s each on 16 vCPUs (AMD EPYC, Intel Xeon).", "melt and quench of the insulator on the channel with PET-MAD, 10 runs (220 atoms): 742 to 2,290 s each on 16 vCPUs (AMD EPYC, Intel Xeon).", "r²SCAN relaxation of the stack in our DFT code, 10 runs (220 atoms): 167 to 318 s each on 16 vCPUs (AMD EPYC, Intel Xeon)."]}